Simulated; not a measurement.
{"formula": "Tl2Pb(SeO4)2", "space_group": "R-3m", "property": "band gap", "method": {"name": "HSE06, without phonons or spin–orbit coupling, but for the values that name the coupling", "program": "dft", "known_error": "In our tests on 56 compounds of Tl, Pb or Bi, HSE06 without spin–orbit coupling missed the measured gap by 0.5 eV on average, and was usually too wide."}, "notes": ["HSE06's band edges were sought on its k-mesh, at points where the ground state's bands lie at or near their edges, and where its own levels pointed to a narrower gap. So a place that symmetry doesn't fix is usually taken from those bands, and is only rough.", "The change that spin–orbit coupling makes to the gap is from HSE06 made self-consistent with it.", "In our tests on 16 gaps under 4 eV, HSE06 with the coupling was 0.2 eV narrower than measured on average, and it can be 1 eV narrower in an ionic crystal.", "Coordinates of k are in the reciprocal axes of the conventional cell."], "values": {"band_gap_eV": 4.86, "gap_type": "indirect", "valence_top_at": "near k = (0.2, 0.4, 1)", "conduction_bottom_at": "near k = (0, 0, 1)", "least_direct_gap_eV": 5.06, "least_direct_gap_at": "near k = (0.33, 0.31, 0.4)", "band_gap_with_spin_orbit_eV": 4.59, "least_direct_gap_with_spin_orbit_eV": 4.81}, "structure": {"cell": {"a": 5.724, "c": 21.971}, "sites": [["Tl", "6c", 0, 0, 0.2002], ["Pb", "3a", 0, 0, 0], ["Se", "6c", 0, 0, 0.3965], ["O", "6c", 0, 0, 0.3218], ["O", "18h", 0.157, 0.843, 0.5779]], "relaxed_in": "r²SCAN+rVV10", "starting_structure": "a calculated one from the Materials Cloud three-dimensional crystals database, as copied in the data set Massive Atomic Diversity"}, "ground_state": {"method": "r²SCAN+rVV10", "program": "dft", "energy_above_hull_meV_per_atom": 0, "band_gap_eV": 3.93, "band_gap_with_spin_orbit_eV": 3.7, "magnetic_order": "none"}, "run_times": {"this_property": ["HSE06 single point with band energies, 2 runs (13 atoms, 25 k-points): 18 s (bands at 3 k-points) and 20 s (bands at 9 k-points) on 16 vCPUs (AMD EPYC).", "HSE06+SOC single point with band energies (13 atoms, 25 k-points, bands at 3 k-points): 83 s on 16 vCPUs (AMD EPYC).", "Together these used 32 vCPU-minutes."]}}